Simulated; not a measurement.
{"formula": "YPdPt", "space_group": "Cmcm", "property": "plasma frequency and Fermi velocity", "method": {"name": "r²SCAN", "program": "The DFT code and BoltzTraP2 26.3.1", "known_error": "In our tests on 28 metals, its plasma frequencies missed the measured ones by 13% in the median and were mostly too high, most of all in the magnets Fe and FeSn, at 1.7 and 2.6 times the measured."}, "notes": ["BoltzTraP2 interpolated the bands from 308 irreducible k-points. The sums over the Fermi surface are at 300 K, without spin–orbit coupling. The plasma frequency is Drude's, unscreened. All electrons are taken to have one mean free path λ, which isn't calculated. Correlations that make electrons heavier are left out."], "values": {"plasma_frequency_eV": 4.53, "rms_fermi_velocity_1e5_m_per_s": 7.18, "resistivity_times_mean_free_path_1e-16_ohm_m2": 17.6, "lowest_plasma_frequency_eV": 4.11, "highest_plasma_frequency_eV": 4.93, "resistivity_times_mean_free_path_along_best_axis_1e-16_ohm_m2": 15.3, "resistivity_times_mean_free_path_along_worst_axis_1e-16_ohm_m2": 20.3}, "structure": {"cell": {"a": 4.404, "b": 9.155, "c": 5.637}, "sites": [["Y", "4c", 0, 0.3076, 0.25], ["Pd", "4c", 0, 0.6069, 0.25], ["Pt", "4a", 0, 0, 0]], "relaxed_in": "r²SCAN", "starting_structure": "a calculated one from the Alexandria database"}, "ground_state": {"method": "r²SCAN", "program": "dft", "energy_above_hull_meV_per_atom": 41, "magnetic_order": "none"}, "notes_on_the_results": {"notes": ["The plasma frequency is 4.93 eV along c, 4.52 along a and 4.11 along b, with a root mean square of 4.53. On their own k-mesh, these sums have 0.29 states per eV and atom at the Fermi level.", "The resistivity times λ is 15.3 × 10⁻¹⁶ Ω m² along c, 17.9 along a and 20.3 along b, with a harmonic mean of 17.6."]}, "run_times": {"this_property": ["r²SCAN single point with band energies (6 atoms, 480 k-points, bands at 120 k-points): 16 s on 4 vCPUs (AMD EPYC).", "r²SCAN single point with band energies, 2 runs (6 atoms, 480 k-points): 7 s (bands at 308 k-points) and 8 s (bands at 320 k-points) on 16 vCPUs (AMD EPYC).", "BoltzTraP2, band interpolation and Boltzmann transport, 2 runs (6 atoms, 3 bands): 5 s (120 irreducible k-points) and 5 s (308 irreducible k-points) on 4 vCPUs (AMD EPYC).", "Together these used 5.7 vCPU-minutes."]}}